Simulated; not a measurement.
{"formula": "Cu6Zn3Ga", "space_group": "P2_1/m", "property": "Bader charges", "method": {"name": "r²SCAN, with Bader's analysis of the density", "program": "our DFT code", "known_error": "In our tests on over 100 crystals, our DFT code's and VASP's mean charges of an element differed by 0.01 e in the median, and by about 0.3 e at most, in perchlorates, where our DFT code's match a calculation with all the electrons."}, "notes": ["Sites are numbered by element in the order of the structure's list, and are given only where an element's atoms differ by 0.05 e or more.", "A Bader charge is not an oxidation state: in a salt it's usually smaller, and in an alloy it also counts how the atoms share the space.", "Our own script averages the atoms' charges, and gives any maximum of the density on a bond between two like atoms of a non-metal or metalloid to those atoms.", "Electrons between the atoms, as in an electride, count as an atom's unless the density has a maximum there."], "structure": {"cell": {"a": 7.932, "b": 3.766, "c": 8.289, "beta": 93.68}, "sites": [["Cu", "2e", 0.0519, 0.25, 0.4008], ["Cu", "2e", 0.2515, 0.25, 0.0004], ["Cu", "2e", 0.3492, 0.25, 0.3022], ["Cu", "2e", 0.4491, 0.25, 0.5978], ["Cu", "2e", 0.6495, 0.25, 0.1982], ["Cu", "2e", 0.8503, 0.25, 0.7991], ["Zn", "2e", 0.1491, 0.25, 0.6993], ["Zn", "2e", 0.7472, 0.25, 0.5024], ["Zn", "2e", 0.9527, 0.25, 0.1016], ["Ga", "2e", 0.5542, 0.25, 0.8891]], "relaxed_in": "r²SCAN", "starting_structure": "a calculated one from the Alexandria database"}, "values": {"mean_charges_e": {"Cu": -0.12, "Zn": 0.17, "Ga": 0.19}, "charges_of_unlike_sites_e": {"Cu1": -0.13, "Cu2": -0.14, "Cu3": -0.07, "Cu4": -0.1, "Cu5": -0.14, "Cu6": -0.12}, "mean_basin_volumes_Å3": {"Cu": 12.3, "Zn": 12.2, "Ga": 13.1}}, "ground_state": {"method": "r²SCAN", "program": "our DFT code", "energy_above_hull_meV_per_atom": 17, "magnetic_order": "none"}, "run_times": {"this_property": ["Our DFT code, r²SCAN single point with Bader charges (20 atoms, 378 k-points): 57 s on 16 vCPUs (Intel Xeon)."]}}